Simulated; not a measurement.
{"formula": "Cs2KGdCl6", "space_group": "Fm-3m", "property": "magnetic ground state among collinear orders", "method": {"name": "r²SCAN+rVV10", "program": "dft", "known_error": "On compounds whose moments are Gd's in our tests, it told rightly whether a magnet has a net moment or is an antiferromagnet in 74 of 88, and gave a net moment to 14 of the 68 antiferromagnets. Its competing phases and elements may have used any of our builds. Put on one zero, their energies agreed within 0.13 meV per atom in nine of ten, but about one magnetic run in fifty ended in another state."}, "notes": ["The moments are spins alone, and a site's is that within a sphere whose radius is about 0.4 of its atom's shortest bond.", "The gap of a halide in r²SCAN+rVV10 is typically 25 to 35% too narrow, by our tests."], "caution": "Some of these results are doubtful; see the notes after them.", "values": {"magnetic_order": "ferromagnetic", "kind_of_order_is_decided_in_this_method": false, "net_moment_μB_per_formula_unit": 7.0, "magnetisation_T": 0.24, "site_moments_μB": {"Gd": 6.94}}, "structure": {"cell": {"a": 11.133}, "sites": [["Cs", "8c", 0.25, 0.25, 0.25], ["K", "4a", 0, 0, 0], ["Gd", "4b", 0.5, 0.5, 0.5], ["Cl", "24e", 0.2626, 0, 0]], "relaxed_in": "r²SCAN+rVV10", "starting_structure": "a calculated one from the Alexandria database"}, "ground_state": {"method": "r²SCAN+rVV10", "program": "dft", "energy_above_hull_meV_per_atom": 17}, "notes_on_the_results": {"notes": ["Another structure of this formula, one from our own calculations in space group P2_1/c, lies 12 meV per atom below the crystal.", "The magnetic order is undecided, since the lowest states are too close to rank with confidence. One of them has opposed spins and no net moment, and the values are for another. The spins lie 7.9 Å or more apart and hardly couple, so they would be paramagnetic at all but the lowest temperatures.", "This is the lowest state found from three collinear starts. With the full k-points, and relaxed only where that promised a gain, the best other state, in which the share of Gd–Gd pairs that are opposed is half at 7.87 Å, lies within 0.1 meV per Gd of it."]}}